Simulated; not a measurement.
{"formula": "Sc3Mg2Pd", "space_group": "Cmmm", "property": "orbital make-up of the electronic states", "method": {"name": "r²SCAN, with Löwdin's projections of the states", "program": "our DFT code", "known_error": "In our tests on 61 crystals, our DFT code and VASP agreed within 0.05 eV on a centre and 1 point on a share nine times in ten, but another choice of orbitals often changes a share by 10 to 60% of itself, and typically moves a centre by 0.1 eV, or by 0.3 for an early metal's d and 0.7 for a metal's p."}, "notes": ["Our DFT code projects the states on free atoms' orbitals, made orthogonal by Löwdin's method, and our own script averages over energy, so counts and shares are approximate.", "A shell's centre is the mean energy of the middle 80% of its filled states, over all its element's atoms, and its marks are the means around their 10% and 90% points. Its count includes its share of the bonds, so a formally empty shell has one too.", "Energies are from the Fermi level, and states are counted down to −12 eV, or −17 for Sc 3d. A shell may have gaps between its marks, so its centre is a mean and needn't be a level. Weight in a distant band can pull a mark far out, and the centre too.", "Densities of states are of both spins, and are converged to about 5%, except beside narrow peaks and in dips. Those at the Fermi level are averaged over about 0.1 eV, so beside a steep edge they take in its tail.", "The rest of the states lies in shells that aren't named, such as most elements' outer s, or in no orbital, as between the atoms. Most metals' empty p shells aren't projected on, so their neighbours' counts and shares take in part of that weight.", "The d shell of Sc is wide enough to take in part of the neighbours' states, so its weight in the filled states and at the Fermi level can be too high."], "structure": {"cell": {"a": 4.807, "b": 14.621, "c": 7.299}, "sites": [["Sc", "4k", 0, 0, 0.2663], ["Sc", "8n", 0, 0.325, 0.2856], ["Mg", "2b", 0.5, 0, 0], ["Mg", "2c", 0.5, 0, 0.5], ["Mg", "4i", 0, 0.1673, 0], ["Pd", "4j", 0, 0.1464, 0.5]], "relaxed_in": "r²SCAN", "starting_structure": "a calculated one from the Alexandria database"}, "values": {"filled_shells": {"Sc 3d": {"electrons_per_atom": 2.0, "centre_eV": -1.4, "lower_mark_eV": -3.7, "upper_mark_eV": -0.2}, "Pd 4d": {"electrons_per_atom": 9.3, "centre_eV": -3.66, "lower_mark_eV": -4.1, "upper_mark_eV": -2.9}}, "states_at_the_fermi_level_per_eV_per_atom": 0.68, "mean_states_per_eV_per_atom_in_ranges_from_the_fermi_level": {"−1.5 to 0 eV": 0.68, "−0.3 to 0 eV": 0.69, "0 to 0.3 eV": 0.8, "0 to 1.5 eV": 1.11}, "shares_at_the_fermi_level_percent": {"Sc 3d": 68, "Pd 4d": 4, "the rest": 28}, "states_at_the_fermi_level_per_eV_per_atom_of_its_element": {"Sc 3d": 0.93, "Pd 4d": 0.15}}, "ground_state": {"method": "r²SCAN", "program": "our DFT code", "energy_above_hull_meV_per_atom": 37, "magnetic_order": "none"}, "notes_on_the_results": {"notes": ["Within 1.5 eV of the Fermi level the density of states, per eV and atom and averaged over about 0.1 eV, is highest (1.57) at the upper end of that range. Within 1.5 eV of the Fermi level it is lowest (0.39) at the lower end of that range."]}, "run_times": {"this_property": ["Our DFT code, r²SCAN single point with density of states (12 atoms, 320 k-points, 2,025-point k-mesh for the density of states): 45 s on 16 vCPUs (AMD EPYC)."]}}